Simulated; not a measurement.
{"formula": "CaIrF6", "space_group": "Fm-3m", "property": "electric field gradients and quadrupole couplings", "method": {"name": "r²SCAN", "program": "dft", "known_error": "In our tests on 74 crystals, none a known magnet or with a U, 83 quadrupole couplings lay typically 10% from the measured ones, but small ones can be far off, and in four salts with nearly degenerate d orbitals Fe's Mössbauer splittings were mostly 1.6 to 3 times too large."}, "notes": ["The gradients are for atoms at rest. Vzz is the tensor's principal value of largest size. A coupling is the size of eQVzz/h, for the isotope's tabulated quadrupole moment Q (Stone, IAEA, INDC(NDS)-0833, 2021).", "Spin–orbit coupling is left out, which can move the gradients at and beside Ir. In our tests it moved some heavy elements' by next to nothing, and Bi's in Bi₂Se₃ by over half.", "The remaining notes are on the crystal's structure and ground state.", "The ground state's two gaps alone don't show whether spin–orbit coupling has inverted the bands.", "With spin–orbit coupling a gap in r²SCAN is usually too narrow, unless the bands are inverted, so it needn't be nearer the real one than the gap without.", "The magnetic orders were compared without spin–orbit coupling, which is strong on Ir, and can change which is lowest.", "r²SCAN can choose the wrong magnetic order, or give one to a crystal that really has none."], "caution": "The crystal's structure or ground state is in some doubt; see the notes after the results.", "structure": {"cell": {"a": 8.355}, "sites": [["Ca", "4a", 0, 0, 0], ["Ir", "4b", 0.5, 0.5, 0.5], ["F", "24e", 0.2681, 0, 0]], "relaxed_in": "r²SCAN", "starting_structure": "a calculated one from the Alexandria database"}, "values": {"sites": {"Ca": {"Vzz_1e21_V_per_m2": -1.73, "asymmetry": 0.0, "isotope": "43Ca", "quadrupole_coupling_size_MHz": 1.7, "highest_NQR_line_MHz": 0.365}, "Ir": {"Vzz_1e21_V_per_m2": null}, "F": {"Vzz_1e21_V_per_m2": 18.6, "asymmetry": 0.0, "Vzz_axis": "along ⟨100⟩"}}}, "ground_state": {"method": "r²SCAN", "program": "dft", "energy_above_hull_meV_per_atom": 14, "magnetic_order": "ferromagnetic", "kind_of_order_is_decided_in_this_method": false}, "notes_on_the_results": {"notes": ["In 10²¹ V/m², Vzz comes out as −46.5 (asymmetry 0.00) at Ir. That isn't given as a value, since this run lacks the harder PAW data that we use for that element.", "Among the atoms of F, Vzz lies along 3 different directions.", "By Löwdin's projections, F's p orbital along the axis of Vzz holds 1.70 electrons, and the two across it 1.96 each on average. These counts move charge from anions to cations, so they compare only between sites with like neighbours, and to about 0.03 electron. In our tests such counts followed large changes of a gradient, but not always those of about 10%.", "The gradients are those of the magnetic state, whose order, uneven filling of the orbitals or slight distortion can give a site a gradient or an asymmetry that the structure's symmetry forbids. Where it makes a site's atoms differ, the largest is given. Vzz runs from +17.1 to +18.6 at F. An NQR line leaves out the hyperfine field of that order, which would split it.", "The remaining notes are on the crystal's structure and ground state.", "The crystal lies 14 meV per atom above another structure of this formula, one built by analogy with a form of CaRhF₆, in space group R-3.", "The magnetic order is undecided, since the lowest states are too close to rank with confidence.", "The gap depends on the order: in r²SCAN and on the same k-points, another state, with opposed spins and no net moment, has a gap that is 0.08 eV wider.", "A distortion to a lower symmetry shifts atoms by up to 0.04 Å, which is averaged out in the structure that is given.", "Without a U, the gap in r²SCAN of a compound with moments on an open d shell can be several times too narrow.", "Spin–orbit coupling takes the ground state's largest spin moment from 0.51 to 0.03 μB."]}, "run_times": {"this_property": ["r²SCAN single point with electric field gradients (16 atoms, 150 k-points, spin-polarised): 56 s on 4 vCPUs (AMD EPYC).", "r²SCAN single point (16 atoms, 150 k-points, spin-polarised): 69 s on 4 vCPUs (AMD EPYC).", "Together these used 8.3 vCPU-minutes."]}}